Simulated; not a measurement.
{"film": "amorphous InGaZnO₄ (cooled at 270 K/ps)", "defect": "one added F", "series": "Added F atoms in amorphous InGaZnO₄ (cooled at 270 K/ps), from site to site", "method": "Plane-wave PAW DFT in our DFT code, at the one k-point (¼, ¼, ¼) and at the film's own fixed lattice. r²SCAN found the structures, with the middle of a smooth cutoff at 330 eV in the searches and then at 540 eV. HSE06, DD-PBE0 and HISS are single points at those structures, at 510 eV. DD-PBE0 has 1/ε∞ = 0.279 of exact exchange, by the film's calculated ε∞, and HISS is a double range-separated hybrid. An even number of electrons was relaxed without spin, and then tested for a lower magnetic state in r²SCAN, but not in the hybrids. \"HSE06, relaxed\" is no single point, but has each structure converged again in HSE06. At each charge DFT relaxed starting structures about the site. Where a first round of those gave a form of the wanted sort, with an even number of electrons, a learned potential proposed more. The lowest form of that sort was taken, which needn't be the lowest in the cell. Where hops were searched, it then settled, step by step, into any lower minimum that it reaches with its charge kept, either over less than 0.2 eV or, if that minimum is no hop away, by a way no higher than its lowest hop. The film wasn't annealed about it. Only the ion F⁻ was searched, between the film's atoms or in the place of an O that it pushes out. The first starts lay within about 3.5 Å of the chosen O, and were followed wherever they relaxed to. A formation energy has the Fermi level at the same method's conduction edge, counts F from ½F₂ at rest, and has Kumagai and Oba's correction for a charge's images. The edges are from a 2×2×2 mesh through Γ. Electrons that spread over more than a quarter of the atoms are the band's, and give no value. Atoms' charges and spins, lengths and harmonic wavenumbers are r²SCAN's, the last with all but the defect's own atoms held. A free energy adds the ideal gases, those atoms' modes and an O₂'s spin states, less the chosen O's three modes for each O of the film that those atoms include or replace, and no other change in the film's vibrations or edges. To see whether the glass itself had relaxed, each of r²SCAN's forms was undone and relaxed, which can miss a gain. A form one hop away wasn't, and may include one. It's the end of a hop that was recorded, and others may end lower. In, Ga and Zn count as bonded to O, F or N within 2.65, 2.35 and 2.5 Å, and to Cl within 0.35 more. Two anions are bonded within 2.1 Å, or 2.3 with Cl. A metal's count of O leaves out an added O₂. Its bond to O is broken or made if it passes that length by 0.15 Å on both sides. Coordinates are in Å from the middle of the defect's anions, or from the O that has most of a lone hole, as are a form's distances to the chosen site and to other forms. The film's change leaves out any atom that is added or taken out, with its bonds.", "film's_making": "The film is modelled by 8 cubic, periodic and stoichiometric cells of 168 atoms, with no surface and no hydrogen of their own. A learned potential cooled each from a melt, at 270 K/ps from 1,900 to 700 K, at no pressure. r²SCAN relaxed the cells to zero pressure, though a cube keeps a shear stress of about 1 GPa, and aged them: it put a vacancy (neutral, and +2) or a proton at each O, or a hydride beside each metal atom, relaxed, undid that and relaxed again, and kept any form that was over 0.04 eV lower with no O–O or metal–metal bond. A wider search can still find lower ones. A sputtered or ALD film isn't made so, and its structure may differ.", "known_errors": "At 30 sites of ten such defects in three compositions, r²SCAN's search was repeated with up to twice the starts and other random shakes. Of their 55 forms, 51 kept their energy within 0.05 eV. The other four differed by 0.3 to 0.5 eV (20 to 35% of r²SCAN's mean gap), two each way, so a search can miss a lower form. In cells four times as large, relaxed again in r²SCAN at the lower cutoff and with no new search, 55 formation energies moved by 0.13 eV, and 39 levels by 0.12 (root mean squares; both about 9% of that gap). Those of charged added O, of two holes and of two trapped electrons moved by up to 0.5. At the same structures, 16 r²SCAN levels differed in VASP by 0.04 eV, and 47 formation energies by 0.08 (root mean squares; 3 and 6% of that gap).", "lab_check": "No energy or level of this defect in an amorphous film was compared with a measurement, so those and their trends with composition are unchecked. In crystals, the enthalpies of making ZnF₂ and GaF₃ from their metals' oxides and F₂, with O₂ given off, were compared with measured ones, at 298 K and with r²SCAN's harmonic modes. HSE06's were 2.5% off (0.05 eV for each F; a root mean square), within our bar of 0.2 eV, r²SCAN's and DD-PBE0's 3%, and HISS's 6%. HSE06's gap of amorphous InGaZnO₄ is 21% under measured ones, and DD-PBE0's and HISS's are 8 to 9% over.", "cell": {"atoms": "In24 Ga24 Zn24 O96", "side_Å": 12.87, "film's_density_g/cm³": 5.75}, "site": "cell 4, site 121, an O that was chosen at random, apart from its cell's others, though its defect then led to a lower form of the cell", "cell's_gap_eV": {"r²SCAN": 1.41, "HSE06": 2.53, "DD-PBE0": 3.5, "HISS": 3.42, "HSE06, relaxed": 2.58}, "calculated_static_permittivity_in_the_correction": 12.3, "charges": [{"charge": "−1", "starting_structures": "45", "it_is": "a fluoride ion", "its_anions": [{"atom": "F", "its_metals_(and_how_many_O_each_has)": "Ga at 2.04 Å (5 O), Zn at 2.10 Å (3 O), Ga at 2.23 Å (4 O)", "Bader_charge_e": -0.8}], "from_the_chosen_site_Å": 2.79, "film's_change": {"furthest_move": "Zn by 0.44 Å"}, "atoms_within_3.5_Å_xyz": "F 0.00 0.00 0.00; Ga -1.67 -0.34 1.13; Zn 0.56 1.45 -1.41; Ga 0.27 -2.13 -0.61; O 0.93 -1.21 -2.05; O -1.28 -2.28 0.44; O -1.41 1.66 1.57; O -2.77 0.04 -0.38; O -0.72 -0.84 2.66; O 1.53 -2.32 0.76; O -1.11 1.60 -2.42; O 0.57 3.05 -0.25; Zn -2.52 2.09 -0.04; Zn 2.89 -1.05 1.44; Zn 2.76 -0.46 -2.06", "its_own_atoms'_wavenumbers_cm⁻¹": [344, 282, 202], "formation_energy_eV": {"r²SCAN": -3.51, "HSE06": -3.47, "DD-PBE0": -3.93, "HISS": -4.11, "HSE06, relaxed": -3.49}, "of_which_the_images'_correction_in_r²SCAN_eV": 0.12, "to_add_for_a_free_energy_eV": {"against": "1 bar of F₂", "100 °C": 0.32, "250 °C": 0.44}}], "notes": ["Adding this defect and undoing it lowered the cell by 0.19 eV in r²SCAN, so the search began again from the lower cell, in which the chosen O may have moved, and all values are counted from that."], "note_on_the_runs": "A run of rough relaxations has up to four, with the time of all and the steps of the longest.", "run_times": ["rough r²SCAN relaxations of a search, in our DFT code, 29 runs (168 to 169 atoms): 75 to 2,627 s each on 4 vCPUs (AMD EPYC, Intel Xeon).", "relaxations with a learned potential, and not DFT, 2 runs (169 atoms): 6 to 9 s each on one shared H100.", "r²SCAN relaxation and single point, in our DFT code, 4 runs (168 to 169 atoms): 352 to 593 s each on 8 vCPUs (Intel Xeon).", "single points in HSE06, DD-PBE0, HISS, with the search for lower states, in our DFT code, 3 runs (168 to 169 atoms): 41 to 68 s each on one H100.", "HSE06 relaxation and single point, in our DFT code, 3 runs (168 to 169 atoms): 25 to 38 s each on one H100.", "r²SCAN force constants by finite differences, in our DFT code, 4 runs (168 to 169 atoms): 177 to 1,083 s each on 8 vCPUs (AMD EPYC, Intel Xeon).", "the molecule F₂ in each method, with its modes, in our DFT code (2 atoms): 166 s on 8 vCPUs (AMD EPYC).", "rough r²SCAN relaxations of a search, in our DFT code (168 atoms): 53 s on 8 vCPUs (AMD EPYC).", "single points in r²SCAN, HSE06, DD-PBE0, HISS, with the search for lower states, in our DFT code (168 atoms): 130 s on one H100.", "single points in HSE06, with the search for lower states, in our DFT code (168 atoms): 39 s on one H100.", "r²SCAN relaxation and single point, in our DFT code (168 atoms): 19 s on one H200."]}